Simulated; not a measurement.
{"formula": "RbBO2", "space_group": "R-3c", "property": "relaxed structure and ground state", "method": {"name": "LAK", "program": "VASP 6.6.1", "in_general": "The crystal is relaxed with density functional theory in VASP, a plane-wave PAW code, using LAK, a meta-GGA functional, with spin. DFT starts from a learned potential's guess (PET-MAD or PET-OMat) where that lies near the starting structure, and from the starting structure too where the guess goes far. A few collinear magnetic orders are tried wherever a moment survives, and the relaxation keeps the starting symmetry unless such an order lowers it. All this is at 0 K, for perfectly ordered crystals, without zero-point energy, spin–orbit coupling, a Hubbard U or long-range dispersion forces. VASP gives the energies, forces and stresses, and our own optimiser moves the atoms and the cell, with the stress corrected for the finite cutoff."}, "structure": {"cell": {"a": 13.158, "c": 7.622}, "sites": [["Rb", "18e", 0.4368, 0, 0.25], ["B", "18e", 0.1101, 0, 0.25], ["O", "18e", 0.21, 0, 0.25], ["O", "18e", 0.8947, 0, 0.25]], "relaxed_in": "LAK", "starting_structure": "a measured one from the Crystallography Open Database", "before_relaxation": {"space_group": "R-3c", "cell": {"a": 13.157, "c": 7.743}, "sites": [["Rb", "18e", 0.4382, 0, 0.25], ["B", "18e", 0.1092, 0, 0.25], ["O", "18e", 0.2091, 0, 0.25], ["O", "18e", 0.8954, 0, 0.25]]}}, "values": {"volume_Å3_per_atom": 15.87, "density_g_per_cm3": 3.35, "formation_energy_eV_per_atom": -2.448, "band_gap_eV": 4.33, "least_direct_gap_eV": 4.33, "magnetic_order": "none"}, "measured": ["Measured at an unlisted temperature: a = 13.157 Å and c = 7.743 Å (Schmid and Schnick, Acta Crystallographica C, 2004; COD 2014187). The relaxed volume is 1.6% smaller. In the measured cell, the relaxed fractional coordinates put every atom within 0.02 Å of its measured place."], "notes_on_the_results": {"notes": ["Relaxed RbBO₂: space group R-3c, 24 atoms in the primitive cell, 15.87 Å³ per atom, 3.35 g/cm³", "Neighbours: Rb has 7 O at 2.90 to 2.98 Å. B has 3 O (1 at 1.32 and 2 at 1.42 Å). O1 has 1 B at 1.32 Å and 5 Rb (2 at 2.91, 2 at 2.96 and 1 at 2.98 Å). O2 has 2 B at 1.42 Å (124° apart) and 2 Rb at 2.90 Å. The shortest Rb–B distance is 3.24 Å and Rb–Rb 3.47 Å.", "Formation energy: −2.448 eV per atom, from bcc Rb (space group Im-3m), α-rhombohedral B (space group R-3m) and O₂ molecules.", "Magnetism: no moments survive from a start with parallel spins.", "Band gap (LAK): 4.33 eV, direct, at Γ."]}, "run_times": {"this_calculation": ["The learned potential PET-MAD, first guess at the structure, which DFT may not use (24 atoms): 9 s on 4 vCPUs (AMD EPYC).", "VASP, LAK single point, 2 runs (24 atoms): 6.6 min (3×3×3 k-mesh, spin-polarised, light settings) and 9.7 min (4×4×4 k-mesh) on 4 vCPUs (Intel Xeon).", "The learned potential PET-OMat, finite-difference Hessian to precondition DFT's relaxation (24 atoms): 11 s on 4 vCPUs (Intel Xeon).", "VASP, LAK relaxation (24 atoms, 3×3×3 k-mesh, 3 steps): 4.6 min on 16 vCPUs (Intel Xeon).", "VASP, LAK single point with band energies (24 atoms, 3×3×3 k-mesh, bands at 47 k-points): 5.8 min on 16 vCPUs (Intel Xeon).", "Together these used 3.9 vCPU-hours."]}}